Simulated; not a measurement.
{"formula": "CaGe3", "space_group": "R-3m", "property": "orbital make-up of the electronic states", "method": {"name": "r²SCAN, with Löwdin's projections of the states", "program": "our DFT code", "known_error": "In our tests on 61 crystals, our DFT code and VASP agreed within 0.05 eV on a centre and 1 point on a share nine times in ten, but another choice of orbitals often changes a share by 10 to 60% of itself, and typically moves a centre by 0.1 eV, or by 0.3 for an early metal's d and 0.7 for a metal's p."}, "notes": ["Our DFT code projects the states on free atoms' orbitals, made orthogonal by Löwdin's method, and our own script averages over energy, so counts and shares are approximate.", "A shell's centre is the mean energy of the middle 80% of its filled states, over all its element's atoms, and its marks are the means around their 10% and 90% points. Its count includes its share of the bonds, so a formally empty shell has one too.", "Energies are from the Fermi level, and states are counted down to −17 eV. A shell may have gaps between its marks, so its centre is a mean and needn't be a level. Weight in a distant band can pull a mark far out, and the centre too.", "Densities of states are of both spins, and are converged to about 5%, except beside narrow peaks and in dips. Those at the Fermi level are averaged over about 0.1 eV, so beside a steep edge they take in its tail.", "The rest of the states lies in shells that aren't named, such as most elements' outer s, or in no orbital, as between the atoms. Most metals' empty p shells aren't projected on, so their neighbours' counts and shares take in part of that weight.", "The empty d shell of Ca is projected on for the shares, and not for the counts.", "The d shell of Ca is wide enough to take in part of the neighbours' states, so its weight at the Fermi level can be too high."], "values": {"filled_shells": {"Ge 4s": {"electrons_per_atom": 1.6, "centre_eV": -7.92, "lower_mark_eV": -11.8, "upper_mark_eV": -2.6}, "Ge 4p": {"electrons_per_atom": 2.8, "centre_eV": -3.35, "lower_mark_eV": -8.9, "upper_mark_eV": -0.7}}, "states_at_the_fermi_level_per_eV_per_atom": 0.38, "mean_states_per_eV_per_atom_in_ranges_from_the_fermi_level": {"−1.5 to 0 eV": 0.35, "−0.3 to 0 eV": 0.42, "0 to 0.3 eV": 0.33, "0 to 1.5 eV": 0.38}, "shares_at_the_fermi_level_percent": {"Ge 4p": 68, "Ca 3d": 17, "Ge 4s": 12, "the rest": 4}, "states_at_the_fermi_level_per_eV_per_atom_of_its_element": {"Ca 3d": 0.26, "Ge 4s": 0.06, "Ge 4p": 0.34}}, "structure": {"cell": {"a": 6.276, "c": 22.027}, "sites": [["Ca", "3a", 0, 0, 0], ["Ca", "6c", 0, 0, 0.214], ["Ge", "9e", 0.5, 0, 0], ["Ge", "18h", 0.1388, 0.8612, 0.5582]], "relaxed_in": "r²SCAN", "starting_structure": "a guess, made by putting other elements into a known structure and scaling its cell"}, "ground_state": {"method": "r²SCAN", "program": "our DFT code", "energy_above_hull_meV_per_atom": 204, "magnetic_order": "none"}, "notes_on_the_results": {"notes": ["Within 1.5 eV of the Fermi level the density of states, per eV and atom and averaged over about 0.1 eV, is highest (0.46) at the upper end of that range. Within 1.5 eV of the Fermi level it is lowest (0.30) at −1.40 eV.", "The remaining notes are on the crystal's structure and ground state.", "Another structure of this formula, one from the Materials Project in space group I4/mmm, lies 38 meV per atom below the crystal."]}, "run_times": {"this_property": ["Our DFT code, r²SCAN single point with density of states, 2 runs (12 atoms, 7×7×7 k-mesh, 13×13×13 k-mesh for the density of states): 56 to 65 s each on 16 vCPUs (Intel Xeon).", "Of these, the runs added for the analysis of the shells (methods run: r²SCAN) used 17 vCPU-minutes.", "Of these, the runs added for the analysis of the Fermi level (methods run: r²SCAN) used 15 vCPU-minutes.", "A calculation may also rest on runs that weren't added for it."]}}